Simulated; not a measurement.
{"formula": "C8H8O14P2Sn4", "space_group": "P2_1/c", "property": "Bader charges", "method": {"name": "r²SCAN+rVV10, with Bader's analysis of the density", "program": "our DFT code", "known_error": "In our tests on over 100 crystals, our DFT code's and VASP's mean charges of an element differed by 0.01 e in the median, and by about 0.3 e at most, in perchlorates, where our DFT code's match a calculation with all the electrons."}, "notes": ["Sites are numbered by element in the order of the structure's list, and are given only where an element's atoms differ by 0.05 e or more.", "A Bader charge is not an oxidation state: in a salt it's usually smaller, and in an alloy it also counts how the atoms share the space.", "Our own script averages the atoms' charges, and gives any maximum of the density on a bond between two like atoms of a non-metal or metalloid to those atoms.", "The values leave out spin–orbit coupling.", "The remaining notes are on the crystal's structure and ground state.", "The gap in r²SCAN+rVV10 is typically 20 to 30% too narrow, by our tests."], "values": {"mean_charges_e": {"Sn": 1.49, "H": 0.06, "C": 0.69, "P": 3.67, "O": -1.38}, "charges_of_unlike_sites_e": {"C1": -0.68, "C2": 1.75, "C3": 1.7, "C4": 0.01, "O1": -1.27, "O2": -1.27, "O3": -1.52, "O4": -1.52, "O5": -1.52, "O6": -1.3, "O7": -1.25}, "mean_basin_volumes_Å3": {"Sn": 26.0, "H": 6.4, "C": 7.0, "P": 3.3, "O": 15.3}}, "structure": {"cell": {"a": 4.753, "b": 22.906, "c": 8.036, "beta": 93.35}, "sites": [["Sn", "4e", 0.0107, 0.0879, 0.3557], ["Sn", "4e", 0.1652, 0.5887, 0.6833], ["H", "4e", 0.177, 0.2273, 0.021], ["H", "4e", 0.2233, 0.2304, 0.2393], ["H", "4e", 0.3098, 0.7345, 0.9921], ["H", "4e", 0.314, 0.7205, 0.7777], ["C", "4e", 0.3354, 0.2259, 0.1252], ["C", "4e", 0.4153, 0.5044, 0.4167], ["C", "4e", 0.4203, 0.1672, 0.5612], ["C", "4e", 0.4494, 0.7253, 0.8912], ["P", "4e", 0.4899, 0.1545, 0.1224], ["O", "4e", 0.1873, 0.1685, 0.4762], ["O", "4e", 0.2085, 0.5382, 0.4181], ["O", "4e", 0.264, 0.1082, 0.1519], ["O", "4e", 0.268, 0.653, 0.2436], ["O", "4e", 0.4099, 0.6478, 0.5554], ["O", "4e", 0.4522, 0.62, 0.9039], ["O", "4e", 0.4915, 0.0231, 0.7918]], "relaxed_in": "r²SCAN+rVV10", "starting_structure": "a measured one from the Crystallography Open Database"}, "ground_state": {"method": "r²SCAN+rVV10", "program": "our DFT code", "energy_above_hull_meV_per_atom": 174, "magnetic_order": "none"}, "run_times": {"this_property": ["Our DFT code, r²SCAN+rVV10 single point with Bader charges (72 atoms, 48 k-points): 65 s on 16 vCPUs (AMD EPYC)."]}}